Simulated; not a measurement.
{"formula": "K2WF6", "space_group": "C2/m", "property": "magnetic ground state among collinear orders", "method": {"name": "r²SCAN+U (U = 3 eV on W)", "program": "dft", "known_error": "On oxides and halides with a U in our tests, it told rightly whether a magnet has a net moment or is an antiferromagnet in 158 of 184, missed measured ordered moments by 0.3 μB on average, and gave an order to 10 of 11 that really have none. Its competing phases and elements may have used any of our builds. Put on one zero, their energies agreed within 0.13 meV per atom in nine of ten, but about one magnetic run in fifty ended in another state."}, "notes": ["The moments are spins alone, and a site's is that within a sphere whose radius is about 0.4 of its atom's shortest bond. That holds only a third to three quarters of a 4d or 5d ion's spin.", "A label such as F1 counts that element's sites, in the structure's order.", "The values with spin–orbit coupling rest on a further run, with no atom moved and the spins started along c. All the others leave it out.", "The gap in r²SCAN+U may be too narrow, but a U on Mo or W can also open a gap in a crystal that is really a metal.", "The magnetic orders were compared without spin–orbit coupling, which is strong on W, and can change which is lowest.", "With a U, an order of the d orbitals can distort a crystal far more than it really does."], "caution": "Some of these results are doubtful; see the notes after them.", "structure": {"cell": {"a": 10.53, "b": 5.781, "c": 4.458, "beta": 90.06}, "sites": [["K", "4i", 0.3279, 0, 0.7083], ["W", "2a", 0, 0, 0], ["F", "4i", 0.1682, 0, 0.2206], ["F", "8j", 0.0814, 0.2451, 0.7664]], "relaxed_in": "r²SCAN+U (U = 3 eV on W)", "starting_structure": "a calculated one, made by putting other elements into a structure from the Materials Project or the Crystallography Open Database and relaxing it with the learned potential PET-OMat"}, "values": {"magnetic_order": "antiferromagnetic", "kind_of_order_is_decided_in_this_method": true, "net_moment_μB_per_formula_unit": 0.0, "site_moments_μB": {"W": [0.92, -0.92], "F1": [0.04, -0.04]}, "with_spin_orbit": {"sizes_of_spin_moments_μB": {"W": 0.9}}, "without_it_on_the_same_k_points": {"sizes_of_spin_moments_μB": {"W": 0.92}}, "list_of_orders": [{"order": "the ground state's order (spins opposed in all of the W–W pairs at 4.46 Å, none at 5.78 Å and all at 6.01 Å)", "energy_meV_per_magnetic_atom": -0.9}, {"order": "spins opposed in all of the W–W pairs at 4.46 Å, all at 5.78 Å and half at 6.01 Å", "energy_meV_per_magnetic_atom": -0.7}, {"order": "spins opposed in all of the W–W pairs at 4.46 Å, none at 5.78 Å and none at 6.01 Å", "energy_meV_per_magnetic_atom": -0.5}, {"order": "spins opposed in none of the W–W pairs at 4.46 Å, none at 5.78 Å and all at 6.01 Å", "energy_meV_per_magnetic_atom": -0.4}, {"order": "parallel spins", "energy_meV_per_magnetic_atom": 0}]}, "ground_state": {"method": "r²SCAN+U", "program": "dft", "energy_above_hull_meV_per_atom": 0}, "notes_on_the_results": {"notes": ["By their coarse meshes of k-points, the list's energies can be several meV off.", "The lowest orders that were compared lie within 1 meV per magnetic atom of each other, so in this method the crystal would order only below about 10 K, if at all, unless other pairs of spins couple more strongly.", "The crystal's relaxation began in space group P-3m1 with 9 atoms in the primitive cell, and didn't keep that symmetry.", "The lowest calculated mixture of competing phases rests on the fitted energy of W, with which that metal's compounds are usually off by 0.1 eV for each of its atoms, and seldom by over 0.3. Alloys and other metal-rich compounds of W are left out in r²SCAN+U, and one of them might lower the mixture.", "Spins are opposed in all of the W–W pairs at 4.46 Å and in none at 5.78 Å.", "This is the lowest state found from seven collinear starts. The list's distances and energies, per W, are from rougher runs with fewer k-points, on the structure relaxed from parallel spins. With the full k-points, and relaxed only where that promised a gain, this state lies 0.9 meV per W below parallel spins. Relaxing this order promised next to no gain, so its structure is the one to which the parallel start relaxed. The list leaves out further states, from −0.2 up.", "The electrons with a U may settle in several states, and this is the lowest that a search found in this cell. The orbitals with a U have less symmetry than the starting structure, and the atoms were free to follow. A run that starts from free atoms' orbitals, with high parallel spins, ends instead in another insulating state. That lies 13 meV per atom above the lowest state that a search of the orbitals finds, with both on a starting guess that a learned potential had relaxed and DFT hadn't."]}}